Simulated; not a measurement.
{"formula": "Zr6GaAl", "space_group": "P-6m2", "property": "relaxed structure and formation energy", "method": {"name": "r²SCAN", "program": "dft", "known_error": "On alloys and other crystals with few anions or none in our tests, it missed measured formation enthalpies by 0.05 eV per atom and volumes by 1.5% on average. Its competing phases and elements may have used any of our builds. Put on one zero, their energies agreed within 0.13 meV per atom in nine of ten, but about one magnetic run in fifty ended in another state."}, "notes": ["A learned potential took the relaxation's first steps, and DFT finished it. No distortion of lower symmetry was looked for, except any that an order of spins or orbitals brings, so the crystal may be unstable against one.", "The hull is built from a list of measured and predicted phases of these elements, in the same method. Most of those were relaxed by a learned potential and then loosely by DFT, which in a few left the potential's cell as it was.", "In our tests the cohesive energies of 22 transition metals missed by 0.4 eV per atom on average, and a compound carries its elements' errors in proportion.", "The states at the Fermi level are averaged over about 0.1 eV.", "A label such as Zr1 counts that element's sites, in the structure's order.", "The formation energy is relative to ω-Zr (lower in r²SCAN than its usual form), α-Ga and fcc Al.", "Our list of phases has no other structure of this formula, so none was compared."], "values": {"formation_energy_eV_per_atom": -0.314, "energy_above_hull_meV_per_atom": 40, "cohesive_energy_eV_per_atom": 5.39, "band_gap_eV": 0.0, "states_at_fermi_level_per_eV_per_atom": 0.63, "unenhanced_sommerfeld_coefficient_mJ_per_K2_per_mol_of_atoms": 1.48, "density_g_per_cm3": 6.4, "volume_Å3_per_atom": 20.87, "magnetic_order": "none", "dimensions_of_bonding": 3, "is_polar": false, "nearest_neighbours_Å": {"Zr–Zr": 2.99, "Zr–Al": 3.06, "Zr–Ga": 3.06}, "neighbours": {"Zr1": "8 Zr (2 at 2.99, 4 at 3.13 and 2 at 3.18 Å), 2 Al at 3.06 Å and 2 Ga at 3.09 Å [anticuboctahedron]", "Zr2": "8 Zr (2 at 2.99, 4 at 3.13 and 2 at 3.19 Å), 2 Ga at 3.06 Å and 2 Al at 3.09 Å [anticuboctahedron]", "Ga": "12 Zr (6 at 3.06 and 6 at 3.09 Å) [anticuboctahedron]", "Al": "12 Zr (6 at 3.06 and 6 at 3.09 Å) [anticuboctahedron]"}, "lowest_mixture_of_other_formulas": [{"formula": "Zr3Al", "space_group": "Pm-3m", "share_of_atoms": 0.5, "formation_energy_eV_per_atom": -0.309, "structure_is_from": "the Materials Project"}, {"formula": "Zr2Ga", "space_group": "I4/mcm", "share_of_atoms": 0.375, "formation_energy_eV_per_atom": -0.53, "structure_is_from": "the Materials Project"}, {"formula": "Zr", "share_of_atoms": 0.125}], "energy_above_that_mixture_meV_per_atom": 40}, "structure": {"cell": {"a": 6.177, "c": 5.054}, "sites": [["Zr", "3j", 0.4949, 0.5051, 0], ["Zr", "3k", 0.8389, 0.1611, 0.5], ["Ga", "1a", 0, 0, 0], ["Al", "1d", "1/3", "2/3", 0.5]], "relaxed_in": "r²SCAN", "before_relaxation": {"source": "a calculated one from the Alexandria database", "space_group": "P-6m2", "cell": {"a": 6.183, "c": 5.084}, "sites": [["Zr", "3j", 0.4956, 0.5044, 0], ["Zr", "3k", 0.838, 0.162, 0.5], ["Ga", "1a", 0, 0, 0], ["Al", "1d", "1/3", "2/3", 0.5]]}}, "notes_on_the_results": {"notes": ["The relaxed crystal is itself among the listed phases, one from Alexandria.", "No lower state came from starting with parallel spins."]}, "run_times": {"relaxation_and_ground_state": ["The learned potential PET-MAD, first guess at the structure, which DFT may not use (8 atoms): 13 s on 4 vCPUs (AMD EPYC).", "r²SCAN single point, 5 runs (8 atoms): from 7 s (252 k-points, light settings) to 16 s (252 k-points, spin-polarised, light settings) on 4 vCPUs (AMD EPYC), summing to 65 s.", "r²SCAN relaxation (8 atoms, 288 k-points, 4 steps): 18 s on 4 vCPUs (AMD EPYC).", "r²SCAN single point with band energies (8 atoms, 392 k-points, bands at 136 k-points): 25 s on 4 vCPUs (AMD EPYC).", "Together these used 8.1 vCPU-minutes."]}}